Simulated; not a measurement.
{"formula": "Li2La2Ti3O10", "space_group": "I4/mmm", "property": "effective masses", "method": {"name": "r²SCAN without spin–orbit coupling or phonons, as the bare bands' conductivity masses, averaged over each edge's carriers at 300 K", "program": "The DFT code and BoltzTraP2 26.3.1", "known_error": "In our tests against HSE06 with spin–orbit coupling, r²SCAN's mean masses were 8% off for the electrons of 12 semiconductors and 13% off for the holes of nine, which were mostly too light."}, "notes": ["A carrier's mass is the harmonic mean over directions.", "The distance to the next band is the least at one k-point, among the states within 0.1 eV of the edge.", "Values are capped at 50 mₑ. A heavier mass is only rough, and the interpolation's noise can make it far too light.", "Coordinates of k are in the reciprocal axes of the conventional cell.", "The remaining notes are on the crystal's structure and ground state.", "The gap in r²SCAN is typically 20 to 30% too narrow, by our tests."], "structure": {"cell": {"a": 3.851, "c": 26.351}, "sites": [["Li", "4d", 0, 0.5, 0.25], ["La", "4e", 0, 0, 0.4183], ["Ti", "2a", 0, 0, 0], ["Ti", "4e", 0, 0, 0.1591], ["O", "4c", 0, 0.5, 0], ["O", "4e", 0, 0, 0.0731], ["O", "4e", 0, 0, 0.2261], ["O", "8g", 0, 0.5, 0.144]], "relaxed_in": "r²SCAN", "starting_structure": "a calculated one from the Materials Project"}, "values": {"electron_mass_mₑ": 0.67, "electron_masses_by_direction_mₑ": {"in the ab plane": 0.44, "along c": "over 50"}, "electron_density_of_states_mass_mₑ": 1.3, "effective_density_of_conduction_states_at_300_K_per_cm3": 3.6e+19, "conduction_bottom_at": "Γ", "distance_to_the_next_conduction_band_eV": 0.26, "hole_mass_mₑ": 2.8, "hole_masses_by_direction_mₑ": {"in the ab plane": 2.0, "along c": 13}, "hole_density_of_states_mass_mₑ": 6.2, "effective_density_of_valence_states_at_300_K_per_cm3": 3.9e+20, "valence_top_at": "zone-boundary point k = (0.5, 0.5, 0)", "distance_to_the_next_valence_band_eV": 0.0}, "ground_state": {"method": "r²SCAN", "program": "dft", "energy_above_hull_meV_per_atom": 15, "magnetic_order": "none"}, "notes_on_the_results": {"notes": ["Electrons, whose edge lies at Γ: 0.44 mₑ in the ab plane and over 94000 along c, with a harmonic mean of 0.67. Their density-of-states mass, with all bands and valleys, is 1.26 mₑ. At the edge's own wavevector, the next band lies 0.29 eV higher. Among the states within 0.1 eV of the edge, that vertical distance falls to about 0.26 eV."]}, "run_times": {"this_property": ["r²SCAN single point with band energies, 2 runs (17 atoms, 49 k-points): 8 s (bands at 1 k-point) and 13 s (bands at 35 k-points) on 4 vCPUs (AMD EPYC).", "r²SCAN single point with band energies, 5 runs (17 atoms, 49 k-points): from 8 s (bands at 198 k-points) to 22 s (bands at 320 k-points) on 16 vCPUs (AMD EPYC), summing to 71 s.", "BoltzTraP2, band interpolation and Boltzmann transport (17 atoms, 9 bands, 564 irreducible k-points): 18 s on 4 vCPUs (AMD EPYC).", "Together these used 22 vCPU-minutes."]}}